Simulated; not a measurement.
{"material": "amorphous Sn₅₆Si₃₀In₁₄ oxide", "nominal_atomic_percent": {"In": 4.78, "O": 65.87, "Si": 10.24, "Sn": 19.11}, "how_its_cells_were_made": "The learned potential PET-MAD-S 1.6 cooled 6 melts of about 99 atoms (starting temperature 3400 to 4100 K) at 75 to 90 K/ps, with its pressure corrected to DFT's, to 45% of their starting temperature, and then to 300 K in a few ps. VASP, in r²SCAN+rVV10 without spin, then relaxed each glass's atoms and volume at 0 K. Springs kept the hot anions from pairing. So fast a quench leaves more disorder than a real glass has, and the composition may really crystallise or unmix.", "cells": 6, "density": {"method": "The volume that VASP's r²SCAN+rVV10 gave after the learned potential's quench.", "known_error": "It was 4% from the measured density (root mean square) in 45 oxide glasses and dense films.", "g_per_cm3": 5.27}, "thermal_conductivity": {"method": "Calculated by the harmonic theory of Allen and Feldman, in r²SCAN+rVV10 without spin, by our plane-wave PAW DFT code. That relaxed each cell's atoms again at its volume, to 0.003 eV/Å, and found its force constants by perturbation theory, at 500 eV and Γ. They were interpolated to 4×4×4 wavevectors, with the long-ranged forces of the Born charges. A mode's diffusivity sums its couplings to the others by the heat flux, and we gave that sum's delta function a Gaussian's standard deviation of 1.2 to 1.3 meV, which is four spacings of the lower half of the modes. The modes have Bose–Einstein statistics, and the structure is frozen at every temperature. Anharmonicity, the long free paths of sound waves, any electrons' heat and a film's interfaces are left out.", "known_error": "It usually reads low, and it failed its check on films. For about 55 bulk oxide glasses at room temperature, it gave a median 0.8 of the measured value, and 0.65 to 1.1 for eight in ten. About a quarter of those were measured as diffusivities, which we multiplied by our own heat capacities. For 19 oxide and nitride films the median was 0.8 too, but that range was 0.5 to 1.6, and it predicted the changes between one laboratory's films no better than assuming none. In–Zn and In–Ga–Zn oxides read 0.45 to 0.75, and no oxide of Hf or Zr could be checked. Other temperatures are nearly unchecked, and the cold values can be much lower still, as Si₃N₄'s was at 100 K.", "numerical_tests": "In tests on three to fourteen oxide cells each, other k-points, a higher cutoff or HSE06 moved the value at 300 K by under 2%. Twice the atoms moved Al₂O₃'s by 2%, and SiO₂'s by −1 ± 8%. VASP's force constants, with our own sum, agreed within 3% in two cells.", "at_300_k_w_per_m_k": 0.646, "its_standard_error_over_the_cells": 0.01, "by_cell_at_300_k_w_per_m_k": {"1": 0.624, "2": 0.607, "3": 0.689, "4": 0.642, "5": 0.635, "6": 0.68}, "thermal_diffusivity_at_300_k_mm2_per_s": 0.289, "by_temperature_w_per_m_k": {"100 K": 0.372, "150 K": 0.485, "200 K": 0.559, "250 K": 0.61, "300 K": 0.646, "400 K": 0.692, "500 K": 0.718, "600 K": 0.734}}, "minimum_thermal_conductivity": {"method": "Cahill and Pohl's formula, for comparison, with the speeds of sound from Voigt's averages of VASP's r²SCAN+rVV10 elastic constants. For those a learned potential proposed how the ions follow a strain.", "known_error": "For about 75 oxides and nitrides, the value at 300 K was a median 1.0 times the measured one, and 0.7 to 1.6 for eight in ten. Such cells' Young's moduli average about a fifth under the measured ones, so the speeds are probably a tenth low.", "longitudinal_and_transverse_speeds_km_per_s": [4.98, 2.7], "at_300_k_w_per_m_k": 0.93, "at_high_temperature_w_per_m_k": 1.0}, "thermodynamics": {"method": "Our harmonic sums over the same r²SCAN+rVV10 modes of our DFT code, at constant volume.", "known_error": "They weren't checked against measurements. They leave out anharmonicity, expansion, the glass transition and the configurational entropy.", "heat_capacity_j_per_g_k": {"100 K": 0.175, "150 K": 0.261, "200 K": 0.329, "250 K": 0.383, "300 K": 0.424, "400 K": 0.481, "500 K": 0.516, "600 K": 0.538}, "vibrational_entropy_at_300_k_j_per_k_and_mole_of_atoms": 18.5, "zero_point_energy_mev_per_atom": 78.5}, "vibrations": {"method": "Our sums over the same harmonic r²SCAN+rVV10 modes and Allen–Feldman diffusivities of our DFT code, with the cells pooled. A participation ratio is 1 where all atoms share a mode's energy equally.", "known_error": "They weren't checked against measurements. In four cells of various glasses, VASP's wavenumbers agreed within about 5 cm⁻¹ (root mean square). So small a cell describes the lowest band poorly, and overstates a localised mode's participation ratio.", "columns": ["per cent of the modes", "their mean diffusivity in mm²/s", "per cent of the conductivity at 300 K", "their mean participation ratio at Γ", "per cent of the infrared intensity at Γ, by the Born charges of every cell"], "by_wavenumber_per_cm": {"0 to 100": [8.7, 0.569, 23.9, 0.23, 1.0], "100 to 200": [17.6, 0.403, 33.3, 0.34, 4.5], "200 to 300": [15.6, 0.28, 19.0, 0.38, 9.3], "300 to 400": [11.5, 0.176, 8.0, 0.29, 8.6], "400 to 500": [11.1, 0.167, 6.2, 0.24, 12.6], "500 to 600": [11.4, 0.172, 5.5, 0.24, 15.1], "600 to 700": [7.2, 0.13, 2.2, 0.14, 8.6], "700 to 800": [4.8, 0.073, 0.6, 0.07, 7.3], "800 to 900": [4.0, 0.072, 0.4, 0.07, 8.7], "900 to 1000": [4.1, 0.088, 0.4, 0.08, 10.7], "1000 to 1100": [2.9, 0.106, 0.3, 0.07, 9.4], "1100 to 1200": [1.0, 0.086, 0.1, 0.04, 4.1]}}, "dielectric_response": {"method": "Perturbation theory in r²SCAN+rVV10 by our DFT code, on a shifted 2×2×2 mesh, with the ions' part from the harmonic modes at Γ. One soft mode can dominate that part in a cell, so these are medians over every cell.", "known_error": "These weren't themselves checked against measurements. In 356 oxide cells both constants were a median 2% above those of a method in VASP, whose static constant erred by about 25% against measured oxides. That one was 1.6 to 1.8 times too high for five of nine films with much La or Zr, and only 0.4 to 0.6 of the four highest measured constants, those of Nb₂O₅, SrTa₂O₆, LaLuO₃ and a bismuth borate.", "electronic_dielectric_constant": 3.58, "static_dielectric_constant": 11.6, "mean_born_charges_e": {"In": 3.27, "O": -1.92, "Si": 3.35, "Sn": 3.98}}, "run_times": ["r²SCAN+rVV10 relaxation, perturbation theory with a field and Allen–Feldman sums in our DFT code, 6 runs (97 to 102 atoms): 343 to 679 s each on 16 vCPUs (AMD EPYC)."]}